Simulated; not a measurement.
{"formula": "BaSrLa2Ir", "space_group": "P4/mmm", "property": "optical response and colour of a metal", "method": {"name": "r²SCAN", "program": "dft", "known_error": "In our tests on 21 metals, its reflectance near 633 nm missed the measured one by 4 percentage points in the median, but by 19 to 28 in copper, TiN and AuAl₂, and in an earlier test by 38 in VN."}, "notes": ["The spectrum is that of independent particles, without local fields or spin–orbit coupling. The free electrons' damping isn't calculated, but taken as 0.1 eV. The transitions between bands are smeared by 0.1 eV, and their lifetimes, which would smooth peaks and dips, are left out.", "A reflectance is a flat surface's at normal incidence, and the colour is that of its mirror reflection in daylight. They and ε are means over polarisations. The film is free-standing and has that mean ε, and the sunlight is AM1.5G. The sphere is far smaller than the wavelength, and a value for a range is a mean over photon energy.", "r²SCAN misplaces the f levels of La, so the transitions from or to them are unreliable.", "The lowest plasmon is taken as the first energy at which ε₁ rises through zero with an ε₂ under 2, or under 5 if that zero is sharp. The strongest peak of energy loss can lie far higher. Over 8 eV ε₁ often grazes zero, so the plasmon can be many eV wide, and another zero could have counted. Its energy hasn't been tested against measurement."], "structure": {"cell": {"a": 5.683, "c": 6.32}, "sites": [["Ba", "1a", 0, 0, 0], ["Sr", "1c", 0.5, 0.5, 0], ["La", "2e", 0, 0.5, 0.5], ["Ir", "1d", 0.5, 0.5, 0.5]], "relaxed_in": "r²SCAN", "starting_structure": "a calculated one from the Alexandria database"}, "values": {"unscreened_plasma_energy_of_free_electrons_eV": 2.5, "least_unscreened_plasma_energy_over_polarisations_eV": 2.29, "polarisation_of_plasmon_and_onset": "across c", "lowest_plasmon_eV": 9.74, "interband_onset_eV": null, "reflectance_percent": {"450 nm": 50, "550 nm": 54, "633 nm": 53, "650 nm": 53}, "permittivity_at_633_nm": {"ε1": -1.0, "ε2": 16}, "interband_ε2": {"0.5 eV": 40, "0.75 eV": 36, "1 eV": 26, "1.25 eV": 19, "1.5 eV": 15, "2 eV": 15, "3 eV": 8.4, "5 eV": 3.7}, "plasmonic_quality_−ε1/ε2_at_633_nm": 0.07, "colour_CIELAB": {"L*": 78, "a*": -4, "b*": 4, "C*": 6}, "sunlight_absorbed_by_an_opaque_piece_percent": 46, "daylight_through_a_10_nm_film_percent": 30, "width_of_hyperbolic_range_eV": 0.0, "absorption_of_a_small_sphere_in_water_um2_per_um3": {"400 to 700 nm": 26, "700 to 1350 nm": 7.4}, "mean_interband_ε2_from_800_to_2500_nm": 27}, "ground_state": {"method": "r²SCAN", "program": "dft", "energy_above_hull_meV_per_atom": 96, "magnetic_order": "none"}, "notes_on_the_results": {"notes": ["The free electrons' plasma energy is 2.50 eV (2.6 across c and 2.3 along c). The plasmon is given for light polarised across c, where the crystal conducts best. That polarisation's ε₁ first rises through zero at 0.48 eV, but with an ε₂ of 42 that is too damped to count as a plasmon. The lowest zero that is sharp, or has little loss, is the plasmon at 9.74 eV.", "Up to 8 eV, the mean ε₂ of the transitions between bands has a local peak of 2.1 at 7.4 eV. For light polarised across c, the ε₂ of the transitions between bands is already over 1 at 0.3 eV, the lowest energy that is looked at, so no onset is given. A clear window, in which it stays under 1 just above the plasmon, is looked for only where the plasmon lies under 5 eV.", "At 633 nm, by axis, ε is 1.4 + 17i across c and −5.9 + 13i along c. Depending on the polarisation, it reflects 50% across c and 58% along c, a contrast of 8 points.", "The absorption of a small sphere of it in water has no strong, clear peak between 0.5 and 5 eV, but rises to 102 μm² per μm³ by 5 eV. The sphere's plasmon needs ε₁ near −3.5 and a small ε₂.", "From 5.08 eV to 7.28 eV, ε₁ is negative for one polarisation and positive for another, and that is the widest of several such stretches. But to count as hyperbolic it has to be larger in size than ε₂ in both, and no such range is 0.05 eV wide. Within that stretch it comes nearest at 6.88 eV, where ε is −1.3 + 1.5i across c and 1.1 + 2.2i along c."]}, "run_times": {"this_property": ["r²SCAN single point with independent-particle optics (5 atoms, 288 k-points, 144-point k-mesh for the optics, 123 bands, k·p interpolation between the k-points): 73 s on 4 vCPUs (AMD EPYC)."]}}